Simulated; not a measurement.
{"formula": "PbSc3(BO3)4", "space_group": "R32", "property": "band gap", "method": {"name": "HSE06, without phonons or spin–orbit coupling", "program": "dft", "known_error": "We have no test on such magnets, and in our tests on 44 magnetic insulators of 3d metals HSE06 missed the measured gap by 0.7 eV on average."}, "notes": ["The least direct gap is taken within one spin.", "Spin–orbit coupling, which is left out, may narrow or close this gap.", "In our tests on 186 insulators with lead, it took 0.3 eV off the gap in the median, and up to 1.4.", "HSE06's band edges were sought on its k-mesh, at points where the ground state's bands lie at or near their edges, and where its own levels pointed to a narrower gap. So a place that symmetry doesn't fix is usually taken from those bands, and is only rough.", "HSE06 with spin–orbit coupling isn't set up here for magnets.", "Coordinates of k are in the reciprocal axes of the conventional cell.", "The remaining notes are on the crystal's structure and ground state.", "Without a U, r²SCAN can turn an insulating oxide or halide with moments into a metal.", "r²SCAN can give a metal moments that are too large, or that the real one lacks, and can choose the wrong order."], "caution": "The crystal's structure or ground state is in some doubt; see the notes after the results.", "values": {"band_gap_eV": 0.24, "gap_type": "between opposite spins", "valence_top_at": "near k = (0, 1, 0.2)", "conduction_bottom_at": "Γ", "least_direct_gap_eV": 0.96, "least_direct_gap_at": "Γ", "band_gap_with_spin_orbit_eV": null, "sizes_of_the_largest_moments_within_atomic_spheres_μB": {"Pb": 0.17}}, "structure": {"cell": {"a": 9.84, "c": 7.9}, "sites": [["Pb", "3a", 0, 0, 0], ["Sc", "9d", 0.549, 0, 0], ["B", "3b", 0, 0, 0.5], ["B", "9e", 0.4529, 0, 0.5], ["O", "9e", 0.5919, 0, 0.5], ["O", "9e", 0.86, 0, 0.5], ["O", "18f", 0.0195, 0.2134, 0.1796]], "relaxed_in": "r²SCAN", "starting_structure": "a calculated one from the Alexandria database"}, "ground_state": {"method": "r²SCAN", "program": "dft", "energy_above_hull_meV_per_atom": 27, "band_gap_eV": 0.0, "band_gap_with_spin_orbit_eV": 0.0, "magnetic_order": "ferromagnetic", "kind_of_order_is_decided_in_this_method": false}, "notes_on_the_results": {"notes": ["The valence top is in the majority spin, and the conduction bottom in the other.", "The remaining notes are on the crystal's structure and ground state.", "The magnetic order is undecided, since no order with opposed spins was tried.", "The ground state's Fermi level lies about 0.5 eV below a gap of about 4.1 eV, with 1 hole between them for every 20 atoms. A functional without exact exchange, or a high symmetry, can spread out a carrier that the real crystal traps.", "By the formula's charges, its Pb has a partly filled s shell, so in the real crystal those ions may split into two valences, and have no moments. In our tests the lowest forms of BaBiO₃, SrBiO₃ and BiO₂ had two Bi sites and no moments."]}, "run_times": {"this_property": ["HSE06 single point with band energies, 2 runs (20 atoms, 80 k-points, bands at 3 k-points, spin-polarised): 3.1 to 4.6 min each on 16 vCPUs (Intel Xeon)."]}}